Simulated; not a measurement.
{"formula": "Fr(NH3)NH2", "space_group": "Pnma", "property": "electric field gradients and quadrupole couplings", "method": {"name": "r²SCAN", "program": "dft", "known_error": "In our tests on 74 crystals, 83 quadrupole couplings of various elements lay typically 10% from the measured ones, and within 25% four times in five, though small ones can be far off."}, "notes": ["The gradients are for atoms at rest. Vzz is the tensor's principal value of largest size. A coupling is the size of eQVzz/h, for the isotope's tabulated quadrupole moment Q (Stone, IAEA, INDC(NDS)-0833, 2021). A site's number counts its element's sites in the structure's order.", "We haven't compared a gradient at Fr with measurement, so the known error doesn't cover it.", "Our tests had no ²H, and no ¹⁴N in a molecule. Where water or a CH₃, NH₃ or NH₄ group turns, a measured coupling is an average, and can be far smaller.", "The values leave out spin–orbit coupling.", "The remaining notes are on the crystal's structure and ground state.", "Nearly all the compounds of Fr from which the hull is built are copies of like elements' compounds, so a missing competing phase is likelier than usual.", "The gap in r²SCAN is typically 20 to 30% too narrow, by our tests."], "values": {"sites": {"Fr": {"Vzz_1e21_V_per_m2": -13.8, "asymmetry": 0.08}, "N1": {"Vzz_1e21_V_per_m2": -7.53, "asymmetry": 0.76, "Vzz_axis": "along b", "isotope": "14N", "quadrupole_coupling_size_MHz": 3.72, "highest_NQR_line_MHz": 3.5}, "N2": {"Vzz_1e21_V_per_m2": -6.95, "asymmetry": 0.28, "Vzz_axis": "at 72° to the line to its nearest atom, an H", "isotope": "14N", "quadrupole_coupling_size_MHz": 3.44, "highest_NQR_line_MHz": 2.81}, "H1": {"Vzz_1e21_V_per_m2": 3.79, "asymmetry": 0.13, "isotope": "2H", "quadrupole_coupling_size_MHz": 0.262, "highest_NQR_line_MHz": 0.205}, "H2": {"Vzz_1e21_V_per_m2": 3.71, "asymmetry": 0.1, "isotope": "2H", "quadrupole_coupling_size_MHz": 0.257, "highest_NQR_line_MHz": 0.199}, "H3": {"Vzz_1e21_V_per_m2": 3.85, "asymmetry": 0.14, "isotope": "2H", "quadrupole_coupling_size_MHz": 0.266, "highest_NQR_line_MHz": 0.209}, "H4": {"Vzz_1e21_V_per_m2": 2.82, "asymmetry": 0.14, "isotope": "2H", "quadrupole_coupling_size_MHz": 0.195, "highest_NQR_line_MHz": 0.153}}}, "structure": {"cell": {"a": 7.256, "b": 5.418, "c": 10.199}, "sites": [["Fr", "4c", 0.2171, 0.25, 0.072], ["N", "4c", 0.1407, 0.25, 0.3765], ["N", "4c", 0.4909, 0.25, 0.7445], ["H", "4c", 0.1253, 0.25, 0.4762], ["H", "4c", 0.131, 0.25, 0.7538], ["H", "4c", 0.2811, 0.25, 0.3662], ["H", "8d", 0.0504, 0.5955, 0.2962]], "relaxed_in": "r²SCAN", "starting_structure": "a guess, made by putting other elements into another crystal's structure, with its cell estimated from like compounds, by learned potentials and a fit to DFT's volumes"}, "ground_state": {"method": "r²SCAN", "program": "dft", "energy_above_hull_meV_per_atom": 0, "magnetic_order": "none"}, "notes_on_the_results": {"notes": ["By Löwdin's projections, N1's p orbital along the axis of Vzz holds 1.80 electrons, and the two across it 1.37 each on average; N2's p orbital along the axis of Vzz holds 1.79 electrons, and the two across it 1.33 each on average. These counts move charge from anions to cations, so they compare only between sites with like neighbours, and to about 0.03 electron. In our tests such counts followed large changes of a gradient, but not always those of about 10%."]}, "run_times": {"this_property": ["r²SCAN single point with electric field gradients (32 atoms, 96 k-points): 9 s on 16 vCPUs (Intel Xeon).", "r²SCAN single point (32 atoms, 96 k-points): 14 s on 16 vCPUs (Intel Xeon).", "Together these used 6.1 vCPU-minutes."]}}